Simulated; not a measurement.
{"formula": "Ni14IrSn", "space_group": "Amm2", "property": "Mössbauer parameters", "of": {"nucleus": "193Ir"}, "method": {"name": "r²SCAN", "program": "dft", "known_error": "These runs use the DFT code's usual PAW data, as the ground state did."}, "notes": ["The hyperfine field rests on the calculated magnetic order, leaves out its orbital and dipolar parts, which can be as large, and isn't given as a value. It has hardly been tested at this nucleus, and may be several times off.", "Spin–orbit coupling is left out, which can move the gradients at and beside Ir and Sn. In our tests it moved some heavy elements' by next to nothing, and Bi's in Bi₂Se₃ by over half.", "The gradients are those of the magnetic state, whose order, uneven filling of the orbitals or slight distortion can give a site a gradient or an asymmetry that the structure's symmetry forbids.", "Where the asymmetry is near 1, the signs and Vzz's axis say little.", "The remaining notes are on the crystal's structure and ground state.", "r²SCAN can give a metal moments that are too large, or that the real one lacks, and can choose the wrong order."], "values": {"sites": {"Ir": {"isomer_shift_mm_per_s": 0.44, "quadrupole_splitting_mm_per_s": 1.0, "Vzz_1e21_V_per_m2": 5.73, "asymmetry": 0.91, "Vzz_axis": "along a", "contact_hyperfine_field_T": null}}}, "structure": {"cell": {"a": 8.213, "b": 5.095, "c": 8.756}, "sites": [["Ni", "2a", 0, 0, 0.0016], ["Ni", "2a", 0, 0, 0.5], ["Ni", "4c", 0.2391, 0, 0.6652], ["Ni", "4c", 0.2453, 0, 0.1667], ["Ni", "4d", 0, 0.2481, 0.2493], ["Ni", "4e", 0.5, 0.2499, 0.0849], ["Ni", "8f", 0.2383, 0.2475, 0.4195], ["Ir", "2b", 0.5, 0, 0.3345], ["Sn", "2b", 0.5, 0, 0.8347]], "relaxed_in": "r²SCAN", "starting_structure": "a calculated one from the Alexandria database"}, "ground_state": {"method": "r²SCAN", "program": "dft", "energy_above_hull_meV_per_atom": 81, "magnetic_order": "ferromagnetic"}, "notes_on_the_results": {"notes": ["The parameters are for atoms at rest. Velocities are for the γ ray of 73 keV. The splitting has the sign of eQVzz, for the ground level's tabulated quadrupole moment Q of +751 mb (Stone, IAEA, INDC(NDS)-0833, 2021).", "At Ir the calculation gives a contact hyperfine field of −50.7 T, counted as positive along the crystal's net spin moment.", "By Löwdin's projections in the DFT code, Ir's d orbitals hold 8.19 electrons, and dxy + dx²−y² − (dxz + dyz)/2 − dz² is +0.01, with z along the axis of Vzz. These counts move charge from anions to cations, so they compare only between sites with like neighbours, and to about 0.03 electron. A positive imbalance makes Vzz more positive, but uneven p orbitals, which aren't counted, often outweigh it.", "The isomer shift is against Ir metal, from the density at the nucleus by a straight line that is fitted to the measured shifts of 7 sites. So few sites make the known error itself unsure, and five of them are complex ions, which we calculated in salts of our own choice."]}, "run_times": {"this_property": ["r²SCAN single point with electric field gradients (16 atoms, 1,024 k-points, spin-polarised): 4.1 min on 16 vCPUs (Intel Xeon).", "r²SCAN single point with electric field gradients on a coarser k-mesh as a check (16 atoms, 500 k-points, spin-polarised): 2.2 min on 16 vCPUs (Intel Xeon).", "r²SCAN single point (16 atoms, 1,200 k-points, spin-polarised): 11 min on 16 vCPUs (Intel Xeon).", "Together these used 4.7 vCPU-hours."]}}